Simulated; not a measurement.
{"property": "migration barrier of a dopant or an impurity", "host": "NiSi", "host_structure": "orthorhombic", "guest": "Mn", "defect": "Mn on a site of Ni, paired with a vacancy of Ni", "definition": "The highest point of the lowest path that was found on which the guest can travel without end in at least one direction, counted from the defect's lowest form (a form is a relaxed local minimum). As for diffusion in equilibrium, the path needn't pass through that form, though a guest that starts there has to get out of it first. Only paths on which the vacancy stays within 4.3 Å of the guest's site count, so the path has any way that the vacancy needs round the guest as well as their exchange. At most one host atom may be on a site of another element, and it has to stay near the guest. It leaves out the energy to form the vacancy.", "method": "Plane-wave PAW DFT in our DFT code, on the host's r²SCAN lattice, with the supercell fixed and all atoms free. Forms were relaxed from many starts and joined by climbing-image elastic bands, in r²SCAN at 420 eV, in 96 sites with 2×2×2 k-points. In all it took 35 relaxations and 58 bands in r²SCAN. r²SCAN's barrier is from single points on the deciding structures, at 520 eV with 4×4×4 k-points. The moments were free, from one start in which none was reversed. There is no zero-point, thermal, spin–orbit or added dispersion term.", "known_errors": "r²SCAN missed 10 measured activation energies of solutes in Cu and Al by 0.23 eV on average (at worst 0.56 too low). No other host was checked. The search can miss a lower form or path. A second one, with other random starts and twice the effort, moved 3 of 97 barriers by over 0.1 eV. VASP, on the same structures, came within 0.02 eV of 18 r²SCAN barriers of closed-shell defects in hosts with a gap, on average, and 0.11 at worst.", "migration_barrier_eV": {"r2SCAN": 2.5}, "r2SCAN_barrier_is_for_travel": "in all three dimensions, to within about 0.05 eV", "highest_hop_in_which_the_guest_moves": {"top_over_the_lowest_form_eV": {"r2SCAN": 1.79}, "top_over_its_own_lower_end_in_r2SCAN_as_relaxed_eV": 1.65}, "directions": {"about": "These are r²SCAN's as relaxed, and those by extent count from form A. Directions and planes are in the conventional cell, and stand for their equivalents, which together may span more dimensions than one path does. All but the lowest had a lighter search, and so are upper bounds.", "r2SCAN_barriers_by_extent_of_travel_eV": {"along [0 1 0]": 2.47, "in all three dimensions": 2.5}}, "path": {"about": "Structures and energies here are r²SCAN's as relaxed, before the final single points, and energies count from form A. A letter stands for all of a form's copies by symmetry, and a hop may be taken either way. Up to five of the lowest forms are listed, with those on the path. Other atoms than those named may lie well off their sites.", "forms": {"A": {"r2SCAN_energy_eV": 0.0, "is": "Mn on a site of Ni, with a site of Ni empty 4.1 Å from its own. Nearest to the guest are 6 Si at 2.26 to 2.42 Å and 4 Ni at 2.63 to 2.70 Å."}, "B": {"r2SCAN_energy_eV": 0.01, "is": "Mn on a site of Ni, with a site of Ni empty 4.3 Å from its own. Nearest to the guest are 6 Si at 2.26 to 2.44 Å and 4 Ni at 2.62 to 2.72 Å."}, "C": {"r2SCAN_energy_eV": 0.01, "is": "Mn on a site of Ni, with a site of Ni empty 4.1 Å from its own. Nearest to the guest are 6 Si at 2.26 to 2.39 Å and 4 Ni at 2.63 to 2.71 Å."}, "D": {"r2SCAN_energy_eV": 0.02, "is": "Mn on a site of Ni, with a site of Ni empty 3.4 Å from its own. Nearest to the guest are 6 Si at 2.25 to 2.38 Å and 4 Ni at 2.65 to 2.72 Å."}, "E": {"r2SCAN_energy_eV": 0.02, "is": "Mn on a site of Ni, with a site of Ni empty 4.3 Å from its own. Nearest to the guest are 6 Si at 2.26 to 2.38 Å and 4 Ni at 2.66 to 2.70 Å."}, "F": {"r2SCAN_energy_eV": 0.03, "is": "Mn on a site of Ni, with a site of Ni empty 4.2 Å from its own. Nearest to the guest are 6 Si at 2.26 to 2.40 Å and 4 Ni at 2.66 to 2.74 Å."}, "G": {"r2SCAN_energy_eV": 0.09, "is": "Mn on a site of Ni, with a site of Ni empty 2.7 Å from its own. Nearest to the guest are 6 Si at 2.29 to 2.39 Å and 3 Ni at 2.64 to 2.68 Å."}, "H": {"r2SCAN_energy_eV": 0.19, "is": "Mn on a site of Ni, with a site of Ni empty 2.6 Å from its own. Nearest to the guest are 6 Si at 2.22 to 2.38 Å and 3 Ni at 2.64 to 2.69 Å."}}, "hops": [{"hop": 1, "between": ["G", "A"], "largest_moves": "Ni by 2.7 Å", "r2SCAN_energies_along_it_eV": [0.09, 0.54, 1.79, 2.38, 2.14, 1.47, 0.79, 0.13, 0.0]}, {"hop": 2, "between": ["G", "D"], "largest_moves": "Ni by 2.7 Å", "r2SCAN_energies_along_it_eV": [0.09, 0.42, 1.49, 2.14, 1.78, 0.95, 0.32, 0.02]}, {"hop": 3, "between": ["D", "E"], "largest_moves": "Ni by 2.7 Å", "r2SCAN_energies_along_it_eV": [0.02, 0.57, 1.94, 2.47, 2.3, 1.63, 0.91, 0.18, 0.02], "is_the_highest": true}, {"hop": 4, "between": ["F", "E"], "largest_moves": "Ni by 2.8 Å", "r2SCAN_energies_along_it_eV": [0.03, 0.27, 1.01, 1.71, 2.13, 1.93, 1.06, 0.29, 0.03]}, {"hop": 5, "between": ["H", "F"], "largest_moves": "Ni by 2.8 Å", "r2SCAN_energies_along_it_eV": [0.19, 0.44, 1.2, 2.09, 2.32, 1.97, 1.06, 0.28, 0.03]}, {"hop": 6, "between": ["G", "G"], "largest_moves": "Mn by 2.6 Å", "r2SCAN_energies_along_it_eV": [0.09, 0.46, 1.31, 1.75, 1.52, 0.93, 0.29, 0.09]}], "a_sequence_of_hops_that_repeats": [1, 2, 3, 4, 5, 5, 4, 3, 2, 6, 1], "at_the_highest_saddle": "Nearest to the guest are 6 Si at 2.26 to 2.39 Å and 4 Ni at 2.66 to 2.73 Å."}, "r2SCAN_as_relaxed_by_sites_in_the_supercell_eV": {"96": 2.48}, "structures": {"about": "The cells are the host's r²SCAN ones. The atoms are those within 4.5 Å of the guest, in Å from it, as r²SCAN relaxed them. The saddle needn't lie beside the lowest form.", "space_group": "Pnma (62)", "conventional_cell_ang": [[5.101, 0.0, 0.0], [0.0, 3.352, 0.0], [0.0, 0.0, 5.566]], "supercell_ang": [[0.0, 0.0, -11.131], [0.0, -10.057, -5.566], [-10.202, 0.0, -5.566]], "lowest_form": ["Mn 0.00 0.00 0.00", "Si -1.71 -0.02 -1.47", "Si -0.98 1.64 1.34", "Si -0.98 -1.66 1.33", "Si 0.82 0.00 2.21", "Si 1.59 -1.71 -0.51", "Si 1.60 1.68 -0.66", "Ni 2.54 0.02 0.70", "Ni -0.14 1.71 -2.07", "Ni -0.11 -1.74 -2.06", "Ni -2.61 -0.02 0.72", "Ni -0.03 3.30 0.06", "Si 0.87 0.02 -3.23", "Ni -0.04 -3.35 0.07", "Si 3.40 0.10 -1.52", "Ni -0.10 -1.69 3.53", "Ni -0.10 1.67 3.56", "Si -3.55 1.67 -0.52", "Si -3.56 -1.69 -0.53", "Ni 2.45 -1.62 -2.71", "Si -1.73 3.34 -1.45", "Si -1.72 -3.36 -1.45", "Ni 2.43 1.65 2.86", "Ni 2.44 -1.68 2.84", "Si 0.84 3.33 2.26", "Ni -2.67 1.66 -2.72", "Si 0.86 -3.38 2.28", "Ni -2.67 -1.69 -2.73", "Ni 2.52 3.32 0.74", "Ni -2.65 1.67 2.86", "Ni -2.65 -1.69 2.85", "Ni -2.58 3.34 0.75", "Ni 2.53 -3.39 0.75", "Ni -2.58 -3.36 0.74", "Si -1.68 -0.02 4.12"], "highest_saddle": ["Mn 0.00 0.00 0.00", "Si -1.69 0.06 -1.50", "Si -0.94 -1.52 1.46", "Si -1.01 1.63 1.31", "Si 1.52 -1.72 -0.49", "Si 0.85 0.04 2.22", "Si 1.60 1.68 -0.58", "Ni 2.56 0.02 0.70", "Ni -0.11 -1.64 -2.11", "Ni -2.62 -0.08 0.69", "Ni -0.10 1.73 -2.11", "Ni -0.02 3.27 0.01", "Ni -1.55 -3.01 -0.09", "Si 0.85 0.04 -3.33", "Si 3.39 -0.01 -1.49", "Ni -0.10 -1.66 3.55", "Ni -0.10 1.72 3.53", "Si -3.55 1.65 -0.55", "Si -3.49 -1.81 -0.55", "Si -1.73 3.33 -1.46", "Ni 2.43 -1.69 -2.73", "Si 0.79 -3.34 2.17", "Ni 2.46 1.70 -2.75", "Si 0.87 3.32 2.19", "Ni 2.44 -1.67 2.83", "Ni 2.46 1.68 2.83", "Ni -2.69 -1.53 -2.82", "Ni -2.68 1.71 -2.77", "Ni -2.67 1.69 2.84", "Ni -2.59 3.30 0.71", "Ni 2.52 -3.35 0.73", "Ni -2.67 -1.62 2.91", "Ni 2.54 3.37 0.69", "Si -1.58 -3.38 -2.22", "Si -1.70 0.06 4.12"]}, "warnings_in_any_run_including_those_set_aside": {"cutoff_below_recommended": "The cutoff of 420 eV is below the recommended 500 eV.", "neb_electronic_states": "The barrier may be based on energies from two different electronic states.", "neb_end_point": "The last end point is roughly 0.006 eV above its minimum, with a residual force of 0.0701 eV/Å, so the barrier from this end point is underestimated.", "barrier_in_doubt": "The path is highest at an end point, so it has no barrier, to the accuracy of force_tolerance."}, "run_times": ["a stretch of the search, which is many r²SCAN relaxations and elastic bands, in our DFT code, 11 runs (95 atoms): 696 to 6,471 s each on 16 vCPUs (AMD EPYC).", "r²SCAN single point, at the higher cutoff and on the finer mesh, in our DFT code, 9 runs (95 atoms): 309 to 557 s each on 16 vCPUs (AMD EPYC)."]}